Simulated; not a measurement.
{"formula": "LiYbW2O8", "space_group": "P2/c", "property": "a calculation that gave no result", "of": "the electronic and static permittivities, Born charges and optical vibrations at Γ", "method": {"name": "the dielectric response, starting from the crystal as relaxed in r²SCAN0", "program": "our DFT code", "in_general": "Perturbation theory gives the electronic permittivity and, except in most magnets, the Born charges. Where it can't take the ground state's functional, another stands in. Harmonic vibrations give the ions' part. Against measurements, r²SCAN's electronic permittivity was typically 5% off (HSE06's 2%), at worst 31% high or 66% low, and the top frequency 3%. Across 120 crystals, r²SCAN's static permittivity was typically 4% off below 20, and 21% above. Our DFT code gives the electrons' response and force constants. A repeat uses VASP. Our own scripts take slopes where runs give only forces or Berry phases, impose symmetry and sum rules, find the modes, and apply Gonze and Lee's formulas."}, "notes": ["Its times may leave out other runs that it had begun."], "structure": {"cell": {"a": 4.933, "b": 5.842, "c": 10.798, "beta": 114.66}, "sites": [["Li", "2e", 0, 0.2376, 0.25], ["Yb", "2f", 0.5, 0.8168, 0.25], ["W", "4g", 0.2654, 0.3205, 0.0159], ["O", "4g", 0.1544, 0.3933, 0.5971], ["O", "4g", 0.2274, 0.1286, 0.1335], ["O", "4g", 0.2827, 0.1364, 0.889], ["O", "4g", 0.3475, 0.4085, 0.3886]], "relaxed_in": "r²SCAN0", "starting_structure": "a calculated one from the Materials Project"}, "notes_on_the_results": {"notes": ["The electrons did not reach self-consistency."]}, "run_times": {"this_calculation": ["Our DFT code, r²SCAN single point, 3 runs (spin-polarised): from 69 s (24 atoms, 144 k-points) to 5.9 min (48 atoms, 96 k-points) on 16 vCPUs, summing to 9.8 min.", "Our DFT code, r²SCAN relaxation, 2 runs (48 atoms, spin-polarised): 7.0 min (72 k-points, 2 steps) and 37 min (40 k-points, 17 steps) on 16 vCPUs.", "Our DFT code, r²SCAN single point with band energies, 2 runs (24 atoms, 144 k-points, spin-polarised): 94 s (bands at 197 k-points) and 2.2 min (bands at 22 k-points) on 16 vCPUs.", "Our DFT code, r²SCAN single point with Berry-phase polarisation, 12 runs (24 atoms, 224 k-points, spin-polarised): 4.4 to 18 min each on 16 vCPUs, summing to 2.0 h.", "Our DFT code, r²SCAN single point with Berry-phase polarisation (24 atoms, 224 k-points, spin-polarised): 10 min on 32 vCPUs (Intel Xeon).", "Our DFT code, r²SCAN single point with Berry-phase polarisation, with its SCF unconverged, 31 runs (24 atoms, 224 k-points, spin-polarised): 6.3 to 19 min each on 16 vCPUs, summing to 5.1 h.", "Together these used 134 vCPU-hours."]}}